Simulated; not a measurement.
{"formula": "Pd3Cu", "space_group": "Pm-3m", "property": "optical response and colour of a metal", "method": {"name": "r²SCAN", "program": "dft", "known_error": "In our tests on 21 metals, its reflectance near 633 nm missed the measured one by 4 percentage points in the median, but by 19 to 28 in copper, TiN and AuAl₂, and in an earlier test by 38 in VN."}, "notes": ["The spectrum is that of independent particles, without local fields or spin–orbit coupling. The free electrons' damping isn't calculated, but taken as 0.1 eV. The transitions between bands are smeared by 0.1 eV, and their lifetimes, which would smooth peaks and dips, are left out.", "A reflectance is a flat surface's at normal incidence, and the colour is that of its mirror reflection in daylight. They and ε are means over polarisations. The film is free-standing and has that mean ε, and the sunlight is AM1.5G. The sphere is far smaller than the wavelength, and a value for a range is a mean over photon energy.", "r²SCAN puts the filled d bands of Cu too high, so any transitions from them begin too low, in a true metal by some tenths of an eV.", "The lowest plasmon is taken as the first energy at which ε₁ rises through zero with an ε₂ under 2, or under 5 if that zero is sharp. The strongest peak of energy loss can lie far higher."], "caution": "The crystal's structure or ground state is in some doubt; see the notes after the results.", "structure": {"cell": {"a": 3.837}, "sites": [["Pd", "3c", 0, 0.5, 0.5], ["Cu", "1a", 0, 0, 0]], "relaxed_in": "r²SCAN", "starting_structure": "a calculated one from the Alexandria database"}, "values": {"unscreened_plasma_energy_of_free_electrons_eV": 6.83, "lowest_plasmon_eV": 7.83, "interband_onset_eV": null, "reflectance_percent": {"450 nm": 65, "550 nm": 68, "633 nm": 69, "650 nm": 70}, "permittivity_at_633_nm": {"ε1": -13, "ε2": 19}, "interband_ε2": {"0.5 eV": 72, "0.75 eV": 41, "1 eV": 33, "1.25 eV": 27, "1.5 eV": 24, "2 eV": 18, "3 eV": 9.4, "5 eV": 5.6}, "plasmonic_quality_−ε1/ε2_at_633_nm": 0.71, "colour_CIELAB": {"L*": 86, "a*": 0, "b*": 2, "C*": 2}, "sunlight_absorbed_by_an_opaque_piece_percent": 27, "daylight_through_a_10_nm_film_percent": 23, "absorption_of_a_small_sphere_in_water_um2_per_um3": {"400 to 700 nm": 16, "700 to 1350 nm": 3.5}, "mean_interband_ε2_from_800_to_2500_nm": 36}, "ground_state": {"method": "r²SCAN", "program": "dft", "energy_above_hull_meV_per_atom": 0, "magnetic_order": "none"}, "notes_on_the_results": {"notes": ["With the transitions between bands, the lowest plasmon lies at 7.83 eV, where the mean ε₁ rises through zero and ε₂, with the free electrons' part, is 1.9.", "The mean ε₂ of the transitions between bands is already over 1 at 0.3 eV, the lowest energy that is looked at, so no onset is given. A clear window, in which it stays under 1 just above the plasmon, is looked for only where the plasmon lies under 5 eV.", "The absorption of a small sphere of it in water has no strong, clear peak between 0.5 and 5 eV, but rises to 90 μm² per μm³ by 5 eV. The sphere's plasmon needs ε₁ near −3.5 and a small ε₂.", "The remaining notes are on the crystal's structure and ground state.", "Learned potentials relaxed some other structures of this formula and put them higher, and DFT didn't calculate them, so one may still be lower."]}, "run_times": {"this_property": ["r²SCAN single point with independent-particle optics (4 atoms, 11×11×11 k-mesh, 34 empty bands): 3.4 min on 4 vCPUs (AMD EPYC)."]}}